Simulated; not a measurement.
{"formula": "Np2Tc3Si4", "space_group": "P2_1/c", "property": "relaxed structure and formation energy", "method": {"name": "r²SCAN", "program": "dft", "known_error": "On compounds of Pa to Cm in our tests, with or without rVV10, it missed over 50 measured formation enthalpies by 0.07 to 0.08 eV per atom and 147 volumes by 2.2% on average."}, "notes": ["A learned potential took the relaxation's first steps, and DFT finished it. No distortion of lower symmetry was looked for, except any that an order of spins or orbitals brings, so the crystal may be unstable against one.", "The values with spin–orbit coupling rest on a further run, with no atom moved and the spins started along c. All the others leave it out. With Pa to Cm we haven't tested the coupling's effect on the formation energy, which can differ much between functionals.", "The hull is built from a list of measured and predicted phases of these elements, in the same method. Most of those were relaxed by a learned potential and then loosely by DFT, which in a few left the potential's cell as it was.", "In our tests the cohesive energies of 22 transition metals missed by 0.4 eV per atom on average, and a compound carries its elements' errors in proportion.", "In our tests the cohesive energies of Th to Cm missed by up to 1 eV per atom.", "The density takes Tc's mass number as 98.", "The states at the Fermi level are averaged over about 0.1 eV.", "A label such as Tc1 counts that element's sites, in the structure's order.", "The formation energy is relative to α-Np, hcp Tc and diamond Si.", "Our list of phases has no other structure of this formula, so none was compared.", "A partly filled 5f shell has several states in r²SCAN, and a calculation can end in one that is up to 0.1 eV per atom above the lowest, with another gap and another ranking of the magnetic orders. In our tests, r²SCAN's volumes for metals with moments on uranium, plutonium or americium ran from 6% too small to 15% too large.", "The moments on neptunium are the spins alone, without the orbital moment, which opposes the spin and is usually as large or larger. The real moments on neptunium, and their order, may be quite different, and in many such metals they vanish.", "DFT can miss strong correlation in the 5f bands of neptunium, so the real states at the Fermi level may be quite different.", "r²SCAN can give a metal moments that are too large, or that the real one lacks, and can choose the wrong order."], "structure": {"cell": {"a": 6.812, "b": 8.1, "c": 5.65, "beta": 103.63}, "sites": [["Np", "4e", 0.2488, 0.0634, 0.5725], ["Tc", "2a", 0, 0, 0], ["Tc", "4e", 0.385, 0.7076, 0.6144], ["Si", "4e", 0.0842, 0.7485, 0.7781], ["Si", "4e", 0.3803, 0.091, 0.1144]], "relaxed_in": "r²SCAN", "before_relaxation": {"source": "a calculated one from the Materials Project", "space_group": "P2_1/c", "cell": {"a": 6.807, "b": 8.1, "c": 5.642, "beta": 103.59}, "sites": [["Np", "4e", 0.248, 0.0636, 0.5742], ["Tc", "2a", 0, 0, 0], ["Tc", "4e", 0.3856, 0.7075, 0.6135], ["Si", "4e", 0.0843, 0.7483, 0.7779], ["Si", "4e", 0.38, 0.0909, 0.1163]]}}, "values": {"formation_energy_eV_per_atom": -0.651, "energy_above_hull_meV_per_atom": 0, "cohesive_energy_eV_per_atom": 5.78, "band_gap_eV": 0.0, "states_at_fermi_level_per_eV_per_atom": 0.55, "unenhanced_sommerfeld_coefficient_mJ_per_K2_per_mol_of_atoms": 1.29, "density_g_per_cm3": 9.65, "volume_Å3_per_atom": 16.83, "magnetic_order": "ferromagnetic", "kind_of_order_is_decided_in_this_method": true, "net_moment_μB_per_formula_unit": 6.89, "formation_energy_with_spin_orbit_eV_per_atom": -0.643, "band_gap_with_spin_orbit_eV": 0.0, "states_at_fermi_level_with_spin_orbit_per_eV_per_atom": 0.62, "dimensions_of_bonding": 3, "is_polar": false, "nearest_neighbours_Å": {"Tc–Si": 2.42, "Np–Si": 2.93}, "neighbours": {"Np": "8 Si at 2.93 to 3.12 Å, 5 Tc at 2.94 to 3.47 Å and 1 Np at 3.45 Å", "Tc1": "6 Si (4 at 2.53 and 2 at 2.62 Å), 2 Tc at 3.05 Å and 4 Np (2 at 3.30 and 2 at 3.32 Å)", "Tc2": "5 Si at 2.42 to 2.53 Å, 3 Tc (2 at 2.91 and 1 at 3.05 Å) and 3 Np (1 at 2.94, 1 at 3.02 and 1 at 3.47 Å)", "Si1": "4 Tc (1 at 2.46, 1 at 2.47 and 2 at 2.53 Å), 2 Si at 2.83 Å and 4 Np at 3.00 to 3.12 Å", "Si2": "4 Tc at 2.42 to 2.62 Å, 1 Si at 2.74 Å and 4 Np at 2.93 to 3.00 Å"}, "lowest_mixture_of_other_formulas": [{"formula": "Np2Tc3Si5", "space_group": "P4/mnc", "share_of_atoms": 0.593, "formation_energy_eV_per_atom": -0.661, "structure_is_by_analogy": true}, {"formula": "Np4Tc7Si6", "space_group": "Im-3m", "share_of_atoms": 0.378, "formation_energy_eV_per_atom": -0.57, "structure_is_by_analogy": true}, {"formula": "NpSi", "space_group": "Pnma", "share_of_atoms": 0.03, "formation_energy_eV_per_atom": -0.597}], "energy_above_that_mixture_meV_per_atom": -27}, "notes_on_the_results": {"notes": ["The relaxed crystal is itself among the listed phases, one from the Materials Project, and the Materials Project or the COD lists a sample in its space group.", "Technetium and neptunium have no stable isotopes, so this crystal is radioactive."]}, "run_times": {"relaxation_and_ground_state": ["r²SCAN single point (18 atoms, 36 k-points, spin-polarised): 87 s on 4 vCPUs (AMD EPYC).", "r²SCAN single point, 20 runs (spin-polarised): from 96 s (18 atoms, 144 k-points, light settings) to 36 min (72 atoms, 40 k-points, light settings) on 16 vCPUs, summing to 2.1 h.", "r²SCAN relaxation, 2 runs (spin-polarised): 5.3 min (18 atoms, 120 k-points, 10 steps) and 10 min (36 atoms, 72 k-points, 5 steps) on 16 vCPUs.", "r²SCAN single point with band energies (18 atoms, 320 k-points, bands at 241 k-points, spin-polarised): 5.6 min on 16 vCPUs (Intel Xeon).", "r²SCAN single point with density of states (18 atoms, 60 k-points, 480-point k-mesh for the density of states, spin-polarised): 97 s on 16 vCPUs (Intel Xeon).", "r²SCAN+SOC single point with density of states (18 atoms, 60 k-points, 480-point k-mesh for the density of states): 15 min on 16 vCPUs (Intel Xeon).", "Together these used 44 vCPU-hours."]}}